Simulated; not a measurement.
{"formula": "La2PdN", "space_group": "Cmcm", "property": "orbital make-up of the electronic states", "method": {"name": "r²SCAN, with Löwdin's projections of the states", "program": "our DFT code", "known_error": "In our tests on 61 crystals, our DFT code and VASP agreed within 0.05 eV on a centre and 1 point on a share nine times in ten, but another choice of orbitals often changes a share by 10 to 60% of itself, and typically moves a centre by 0.1 eV, or by 0.3 for an early metal's d and 0.7 for a metal's p."}, "notes": ["Our DFT code projects the states on free atoms' orbitals, made orthogonal by Löwdin's method, and our own script averages over energy, so counts and shares are approximate.", "A shell's centre is the mean energy of the middle 80% of its filled states, over all its element's atoms, and its marks are the means around their 10% and 90% points. Its count includes its share of the bonds, so a formally empty shell has one too.", "What a shell has below the lowest energy that is counted, as in the 2s bands of N, O and F, is left out, so its count can be short.", "Energies are from the Fermi level, and states are counted down to −12 eV. A shell may have gaps between its marks, so its centre is a mean and needn't be a level. Weight in a distant band can pull a mark far out, and the centre too.", "Densities of states are of both spins, and are converged to about 5%, except beside narrow peaks and in dips. Those at the Fermi level are averaged over about 0.1 eV, so beside a steep edge they take in its tail.", "The rest of the states lies in shells that aren't named, such as most elements' outer s, or in no orbital, as between the atoms. Most metals' empty p shells aren't projected on, so their neighbours' counts and shares take in part of that weight.", "The d shell of La is wide enough to take in part of the neighbours' states, so its weight in the filled states and at the Fermi level can be too high.", "The f shell of La is empty in the free atom, so its count is mixed in from other states, and its weight in the filled states and at the Fermi level depends much on the projection."], "structure": {"cell": {"a": 3.913, "b": 22.632, "c": 3.962}, "sites": [["La", "4c", 0, 0.0842, 0.25], ["La", "4c", 0, 0.3019, 0.25], ["Pd", "4c", 0, 0.4573, 0.25], ["N", "4c", 0, 0.1946, 0.25]], "relaxed_in": "r²SCAN", "starting_structure": "a calculated one from the Alexandria database"}, "values": {"filled_shells": {"La 5d": {"electrons_per_atom": 1.8, "centre_eV": -2.46, "lower_mark_eV": -4.1, "upper_mark_eV": -0.3}, "La 4f": {"electrons_per_atom": 0.2, "centre_eV": -2.51, "lower_mark_eV": -3.8, "upper_mark_eV": -0.4}, "Pd 4d": {"electrons_per_atom": 9.2, "centre_eV": -3.54, "lower_mark_eV": -4.4, "upper_mark_eV": -2.5}, "N 2p": {"electrons_per_atom": 3.9, "centre_eV": -2.85, "lower_mark_eV": -3.7, "upper_mark_eV": -2.2}}, "states_at_the_fermi_level_per_eV_per_atom": 0.5, "mean_states_per_eV_per_atom_in_ranges_from_the_fermi_level": {"−1.5 to 0 eV": 0.29, "−0.3 to 0 eV": 0.47, "0 to 0.3 eV": 0.65, "0 to 1.5 eV": 0.71}, "shares_at_the_fermi_level_percent": {"La 5d": 64, "La 4f": 7, "Pd 4d": 6, "N 2p": 3, "the rest": 20}, "states_at_the_fermi_level_per_eV_per_atom_of_its_element": {"La 5d": 0.64, "La 4f": 0.068, "Pd 4d": 0.12, "N 2p": 0.069}}, "ground_state": {"method": "r²SCAN", "program": "our DFT code", "energy_above_hull_meV_per_atom": 56, "magnetic_order": "none"}, "notes_on_the_results": {"notes": ["Within 1.5 eV of the Fermi level the density of states, per eV and atom and averaged over about 0.1 eV, is highest (0.83) at the upper end of that range. Within 1.5 eV of the Fermi level it is lowest (0.18) at −0.65 eV."]}, "run_times": {"this_property": ["Our DFT code, r²SCAN single point with density of states (8 atoms, 9×9×9 k-mesh, 17×17×17 k-mesh for the density of states): 44 s on 16 vCPUs (AMD EPYC)."]}}